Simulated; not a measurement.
{"formula": "Sr4Pt3Ag", "space_group": "Pmm2", "property": "electric field gradients and quadrupole couplings", "method": {"name": "r²SCAN", "program": "dft", "known_error": "These runs use's own PAW data, which differ from the ground state's."}, "notes": ["The gradients are for atoms at rest. Vzz is the tensor's principal value of largest size. A coupling is the size of eQVzz/h, for the isotope's tabulated quadrupole moment Q (Stone, IAEA, INDC(NDS)-0833, 2021). A site's number counts its element's sites in the structure's order.", "Spin–orbit coupling is left out, which can move the gradients at and beside Pt. In our tests it moved some heavy elements' by next to nothing, and Bi's in Bi₂Se₃ by over half."], "caution": "Some of these results are doubtful; see the notes after them.", "values": {"sites": {"Sr1": {"Vzz_1e21_V_per_m2": -3.26, "asymmetry": 0.64, "isotope": "87Sr", "quadrupole_coupling_size_MHz": 24.0, "highest_NQR_line_MHz": 3.87}, "Sr2": {"Vzz_1e21_V_per_m2": 0.85, "asymmetry": 0.64, "isotope": "87Sr", "quadrupole_coupling_size_MHz": 6.25, "highest_NQR_line_MHz": 1.01}, "Sr3": {"Vzz_1e21_V_per_m2": -3.0, "asymmetry": 0.17, "isotope": "87Sr", "quadrupole_coupling_size_MHz": 22.1, "highest_NQR_line_MHz": 3.68}, "Sr4": {"Vzz_1e21_V_per_m2": -3.86, "asymmetry": 0.77, "isotope": "87Sr", "quadrupole_coupling_size_MHz": 28.5, "highest_NQR_line_MHz": 4.51}, "Pt1": {"Vzz_1e21_V_per_m2": 17.2, "asymmetry": 0.29, "Vzz_axis": "along a"}, "Pt2": {"Vzz_1e21_V_per_m2": 18.6, "asymmetry": 0.56, "Vzz_axis": "along a"}, "Pt3": {"Vzz_1e21_V_per_m2": 11.2, "asymmetry": 0.68, "Vzz_axis": "along a"}, "Ag": {"Vzz_1e21_V_per_m2": 8.29, "asymmetry": 0.55}}}, "structure": {"cell": {"a": 4.248, "b": 4.559, "c": 11.3}, "sites": [["Sr", "1a", 0, 0, 0], ["Sr", "1b", 0, 0.5, 0.2947], ["Sr", "1c", 0.5, 0, 0.5064], ["Sr", "1d", 0.5, 0.5, 0.7718], ["Pt", "1a", 0, 0, 0.719], ["Pt", "1b", 0, 0.5, 0.5691], ["Pt", "1c", 0.5, 0, 0.2165], ["Ag", "1d", 0.5, 0.5, 0.0757]], "relaxed_in": "r²SCAN", "starting_structure": "a calculated one from the Alexandria database"}, "ground_state": {"method": "r²SCAN", "program": "dft", "energy_above_hull_meV_per_atom": 13, "magnetic_order": "none"}, "notes_on_the_results": {"notes": ["By Löwdin's projections in the DFT code, Pt1's d orbitals hold 9.22 electrons, and dxy + dx²−y² − (dxz + dyz)/2 − dz² is −0.04, with z along the axis of Vzz; Pt2's d orbitals hold 9.22 electrons, and dxy + dx²−y² − (dxz + dyz)/2 − dz² is −0.03, with z along the axis of Vzz; Pt3's d orbitals hold 9.29 electrons, and dxy + dx²−y² − (dxz + dyz)/2 − dz² is −0.02, with z along the axis of Vzz. These counts move charge from anions to cations, so they compare only between sites with like neighbours, and to about 0.03 electron. A positive imbalance makes Vzz more positive, but uneven p orbitals, which aren't counted, often outweigh it.", "The gradient at Pt1, Pt2 and Pt3 is what is left of large parts that cancel.", "At Sr1, Sr2, Sr3, Sr4 and Ag, a coarser mesh of k-points may change the gradient by up to a quarter, or by 0.04 × 10²¹ V/m² where it is small.", "We haven't compared a gradient at Pt1, Pt2 and Pt3 with measurement, so the known error doesn't cover it."]}, "run_times": {"this_property": ["r²SCAN single point with electric field gradients (8 atoms, 1,800 k-points): 1.8 min on 4 vCPUs (Intel Xeon).", "r²SCAN single point with electric field gradients on a coarser k-mesh as a check (8 atoms, 800 k-points): 70 s on 4 vCPUs (Intel Xeon).", "r²SCAN single point (8 atoms, 384 k-points): 47 s on 4 vCPUs (AMD EPYC).", "Together these used 15 vCPU-minutes."]}}